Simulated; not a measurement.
{"formula": "K2Y4Cu4Se9", "space_group": "C2/m", "property": "refractive index and optical absorption", "method": {"name": "r²SCAN by independent particles, moved to HSE06's gap, without excitons, local fields, phonons or spin–orbit coupling", "program": "dft", "known_error": "In our tests on 54 crystals with direct gaps over 1.2 eV, it missed the refractive index measured below the gap by 3% on average, while Abbe numbers were about a quarter too high, and absorption near the edge was often only half the measured."}, "notes": ["The onsets share the error of HSE06's gap. In our tests on 80 compounds of Cu or Ag, HSE06 missed the measured gap by 0.35 eV on average, and was usually too narrow.", "Coordinates of k are in the reciprocal axes of the conventional cell.", "The remaining notes are on the crystal's structure and ground state.", "r²SCAN puts Cu's and Ag's filled d levels too high, so such a compound's gap is typically 0.6 to 1.1 eV too narrow, and can close."], "caution": "Some of these results are doubtful; see the notes after them.", "structure": {"cell": {"a": 14.247, "b": 4.1, "c": 16.479, "beta": 109.28}, "sites": [["K", "4i", 0.0321, 0, 0.7679], ["Y", "4i", 0.2333, 0, 0.6041], ["Y", "4i", 0.3449, 0, 0.9445], ["Cu", "4i", 0.2405, 0, 0.2285], ["Cu", "4i", 0.4274, 0, 0.5295], ["Se", "2a", 0, 0, 0], ["Se", "4i", 0.1348, 0, 0.4238], ["Se", "4i", 0.3018, 0, 0.105], ["Se", "4i", 0.3548, 0, 0.7777], ["Se", "4i", 0.392, 0, 0.3704]], "relaxed_in": "r²SCAN", "starting_structure": "a calculated one from the Materials Project"}, "values": {"refractive_index_at_long_wavelengths": 2.59, "electronic_permittivity": 6.73, "refractive_index_at_589_nm": 2.87, "refractive_index_at_589_nm_by_polarisation": {"at 20° from a": 2.79, "along b": 2.83, "at 39° from c": 2.99}, "birefringence_at_long_wavelengths": 0.126, "birefringence_at_589_nm": 0.195, "abbe_number": null, "onset_of_direct_absorption_at_1_per_μm_eV": 2.61, "onset_above_band_gap_eV": 1.03, "onset_of_direct_absorption_at_10_per_μm_eV": 3.0, "direct_absorption_at_589_nm_per_μm": 0.53, "efficiency_of_an_ideal_solar_cell_0.5_μm_thick_by_direct_absorption_percent": 10.8}, "ground_state": {"method": "r²SCAN", "program": "dft", "energy_above_hull_meV_per_atom": 6, "magnetic_order": "none"}, "notes_on_the_results": {"notes": ["Every transition is moved up by 0.70 eV, which makes the least direct gap 1.80 eV, as in HSE06. The band gap in HSE06 is 1.58 eV, and without phonons nothing is absorbed between the two.", "The transition across r²SCAN's least direct gap, at the zone-boundary point k = (1, 0, 0), is forbidden or nearly so: its Kane energy 2|p|²/m is under 0.01 eV. The first transition at that point whose mean Kane energy is 1 eV or more lies 1.44 eV higher.", "Direct absorption that is under 1 per μm, but can still matter in a thick piece, begins at the least direct gap of 1.80 eV.", "Some polarisation reaches 1 per μm at 2.05 eV, and at 2.70 eV all of them do, a spread of 0.66 eV. The first polarisation lies at 40° from a and the last along c, 70° apart. In between, the strongest absorption falls back to 0.85 per μm, at 2.50 eV.", "Up to 9 eV, the mean ε₂, smoothed by 0.1 eV, has peaks of 8.3 at 4.1 eV and 7.0 at 6.5 eV.", "Light of 589 nm lies above the direct gap, so the index there is the real part of a complex one, which we haven't tested and which can change fast with the wavelength. The mean index rises by 0.2761 from 656 to 486 nm, for an Abbe number of 6.8, which doesn't count, since the crystal absorbs at or near those wavelengths.", "Sunlight (AM1.5G) offers 26.1 mA/cm² above the band gap of 1.58 eV, of which a film 500 nm thick on a mirror, with no reflection at its front, absorbs 9.3 by direct transitions. With only the radiative loss of a perfect absorber with that gap, a film's efficiency would be 10.8%."]}, "run_times": {"this_property": ["HSE06 single point with band energies (19 atoms, 40 k-points, bands at 2 k-points): 38 s on 32 vCPUs (AMD EPYC).", "r²SCAN single point with independent-particle optics (19 atoms, 80 k-points, 40-point k-mesh for the optics, 245 bands, k·p interpolation between the k-points): 65 s on 16 vCPUs (AMD EPYC).", "r²SCAN single point with independent-particle optics (19 atoms, 80 k-points, 1 k-point for the optics, 48 empty bands): 33 s on 16 vCPUs (AMD EPYC).", "Together these used 46 vCPU-minutes."]}}